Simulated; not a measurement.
{"material": "amorphous SiO₂/largely crystalline HfO₂ with an oxide layer of 75% Y and 25% P", "family": "dipole layers between amorphous silica and largely crystalline hafnia", "design": {"dopant": "P", "codopant": "Y", "share": 75}, "added_cations_1e14_per_cm2": {"P": 1.81, "Y": 5.44}, "method": "Learned potentials made this structure. NEP89 quenched the two films, and PET-MAD relaxed them, and then, with every mass set to 25 u, melted the middle of the stack at 5000 K, held it at 3200 K for 4.5 ps, cooled it to 1400 K in 9 ps and then to 100 K, and relaxed it. r²SCAN at 500 eV (PAW, Γ point, dipole correction) then relaxed it for up to 12 steps, towards 0.12 eV/Å. Atoms tagged 0 stayed where the potentials put them, and those tagged 2 moved as one body. The undoped stacks' and crystalline oxides' values were calculated beforehand in the DFT code, with the same PAW files. A threshold shift is the vacuum step of a blank, which is the same stack with a layer of HfO₂, less this stack's. In trials with P alone, no chain of bonds joined the silica to the hafnia in 3 of 16 cells. The shift of such a cell is that of two separate faces with the oxide between them, and not of a bonded gate stack.", "check_against_measurements": "This method missed its check: for six elements, differences between mean shifts were 0.32 V off, where 0.25 was allowed and predicting no change gives 0.44. That supports a large change's direction, and not its size. The other quantities are unchecked. No measured shift was compared for P. Measured with Y alone, in other stacks: −0.14 V for 0.1 nm of its oxide, and −0.22 V for 0.7 nm (Zheng et al., IEEE Transactions on Electron Devices, 2022).", "limits": "There is no silicon channel, gate metal or fixed charge, and the layer was put at the interface by hand. The potentials have no explicit long-range electrostatics. PET-MAD's energies favour large dipoles more than r²SCAN's do, so it probably exaggerates differences between layers. The slab's free faces can set its gap. The melt's height is fixed by an assumed volume for each oxide, which the added thickness mostly repeats.", "note": "This is one small glass. Its step scatters from glass to glass by 0.6 to 1.2 V, depending on the layer, so only the mean of many is a prediction. A state's shares are as the DFT code divides it among the atoms, and another division would give other shares.", "zero_of_the_shifts": "The blank only adds HfO₂ to HfO₂, which should shift nothing, yet its vacuum step lies 0.26 ± 0.05 V from that of the stack with no layer, for an unknown cause. So the zero of these shifts is unsure by about that much, and those from the blank were mostly more negative than the measured ones.", "threshold_shift_of_all_cells_V": {"mean": -0.339, "standard_error": 0.076, "cells": 128, "mean_from_the_stack_with_no_layer": -0.074}, "r2SCAN": {"vacuum_step_hafnia_less_silica_eV": -3.209, "slab_gap_eV": 2.925, "highest_filled_state_shares": {"Si": 0.02, "O": 0.95, "Hf": 0.0, "Y": 0.03, "P": 0.0}, "lowest_empty_state_shares": {"Si": 0.0, "O": 0.39, "Hf": 0.6, "Y": 0.0, "P": 0.0}, "threshold_shift_V": 1.813, "largest_force_left_eV_per_angstrom": 0.052, "dopants": {"P": {"effective_coordination_number": 3.93, "oxygen_bond_angstrom": 1.545, "share_of_its_oxygens_on_Si": 0.0, "share_of_its_oxygens_on_Hf": 0.5}, "Y": {"effective_coordination_number": 4.84, "oxygen_bond_angstrom": 2.241, "share_of_its_oxygens_on_Si": 0.43, "share_of_its_oxygens_on_Hf": 0.57}}, "Si_O_Si_bridges": 42, "oxygens_on_one_Si": 12, "O_O_bonds": 0}, "structure_from_the_learned_potentials": {"cell_angstrom": [10.5, 10.5, 29.0], "elements": "Si O O Si O O O O O O O O O O Si O O O O Si O Si O Si O O O Si O O Si O Si Si O O O O O Si O O Si Si Si Si Si O O O O O O Si Si O O O Si Si Si Si O O O O O O Si Si O O O O Hf O O Hf Hf O O Hf O O O O O Hf Hf O O Hf Hf O O Hf O O O O O Hf O O O Hf Hf Hf O O Hf O O O Hf O O O O O O O O Hf O Hf Hf Hf Hf O O O O O O O O Hf Hf Hf Hf O O O Y O Y O O O Y O O O O Y O O Y P O O P Y O O", "tags": "1001111100110100100000001010110110011001000101000001100100111100111110012212212222211111122211212111212122211212122211221122112121112212122211111111111111111111111111", "positions_angstrom": [[5.66, 5.49, 9.672], [6.033, 1.217, 6.059], [3.886, 8.082, 8.375], [1.898, 4.913, 16.396], [1.212, 0.998, 11.702], [9.176, 7.105, 10.856], [10.156, 0.269, 9.681], [6.748, 4.318, 10.089], [4.447, 2.524, 7.786], [1.002, 2.716, 5.022], [2.7, 3.043, 12.256], [7.873, 2.176, 11.097], [8.086, 0.843, 7.745], [1.542, 7.818, 9.544], [3.244, 1.565, 8.315], [6.092, 9.52, 7.591], [9.127, 4.493, 11.387], [9.304, 9.105, 7.794], [6.905, 5.936, 5.788], [1.547, 9.244, 5.626], [5.449, 5.414, 8.038], [9.769, 4.477, 8.255], [0.288, 3.91, 7.155], [2.596, 6.413, 5.749], [6.569, 0.2, 12.138], [10.462, 9.365, 5.347], [7.868, 9.641, 9.938], [6.982, 0.121, 6.761], [5.649, 5.031, 18.434], [4.248, 5.076, 10.354], [2.14, 1.703, 5.637], [1.118, 6.355, 16.438], [3.892, 7.813, 13.087], [4.805, 9.402, 8.562], [7.857, 9.764, 5.693], [8.945, 3.329, 9.029], [2.933, 7.568, 11.771], [8.753, 5.523, 7.565], [1.642, 5.239, 5.151], [2.653, 1.696, 11.417], [5.622, 3.816, 5.886], [9.032, 7.354, 5.73], [8.516, 5.862, 6.001], [7.898, 1.151, 12.334], [4.952, 2.414, 6.235], [0.028, 10.499, 11.246], [9.152, 8.893, 6.158], [4.192, 6.049, 5.73], [2.104, 0.169, 5.085], [2.278, 7.878, 5.044], [9.487, 4.816, 5.14], [2.802, 1.928, 9.812], [0.622, 9.01, 11.633], [5.515, 5.344, 6.402], [2.284, 7.912, 8.126], [5.15, 9.641, 10.145], [2.138, 6.531, 7.304], [2.01, 1.713, 7.273], [8.817, 10.258, 8.834], [1.43, 7.726, 11.136], [9.983, 5.762, 10.82], [8.128, 3.595, 10.412], [3.814, 0.082, 8.153], [1.738, 9.137, 7.23], [0.093, 5.291, 9.389], [9.233, 0.202, 12.216], [6.209, 6.874, 10.265], [3.88, 0.7, 11.867], [5.104, 10.205, 11.658], [0.465, 4.179, 5.564], [3.65, 2.209, 5.288], [5.029, 8.861, 12.612], [7.23, 10.138, 23.911], [1.983, 3.127, 23.929], [7.512, 8.209, 19.792], [1.983, 10.132, 23.917], [4.426, 6.624, 23.978], [1.947, 8.253, 19.891], [5.855, 3.128, 22.437], [9.67, 3.131, 23.975], [7.23, 3.135, 23.905], [0.61, 10.133, 22.445], [9.672, 6.635, 23.969], [9.104, 0.976, 18.993], [4.139, 10.059, 16.582], [9.242, 1.808, 16.558], [4.044, 6.916, 16.795], [4.949, 5.782, 15.346], [7.113, 4.888, 19.802], [1.982, 6.635, 23.927], [4.426, 3.122, 23.973], [0.612, 3.134, 22.454], [1.802, 4.862, 19.752], [0.698, 6.658, 20.342], [9.995, 4.882, 22.159], [5.088, 10.14, 18.425], [2.019, 8.38, 21.965], [1.182, 10.123, 20.32], [6.446, 10.171, 20.147], [3.516, 2.008, 16.505], [7.267, 8.382, 21.96], [10.019, 6.836, 17.907], [9.993, 8.384, 22.153], [3.17, 6.435, 19.863], [2.022, 4.885, 21.972], [8.525, 8.383, 23.542], [3.274, 1.375, 23.55], [7.373, 1.562, 19.741], [6.154, 8.33, 18.347], [7.268, 4.89, 21.956], [2.015, 1.468, 19.854], [4.426, 10.125, 23.975], [0.504, 10.031, 16.245], [9.672, 10.133, 23.968], [8.522, 1.382, 23.539], [7.266, 1.383, 21.953], [1.133, 1.605, 18.034], [8.254, 3.411, 19.012], [9.994, 1.386, 22.155], [4.739, 1.376, 22.154], [3.843, 0.954, 19.206], [2.7, 4.63, 17.838], [4.744, 4.879, 22.162], [3.274, 8.374, 23.551], [6.063, 3.102, 20.301], [4.694, 6.846, 18.659], [8.522, 4.882, 23.542], [9.34, 10.278, 17.243], [5.856, 10.128, 22.443], [0.577, 3.051, 20.213], [0.086, 4.92, 18.472], [1.007, 8.169, 18.154], [2.018, 1.387, 21.965], [4.742, 8.376, 22.16], [3.048, 4.91, 15.238], [7.232, 6.634, 23.921], [9.025, 8.756, 18.611], [0.613, 6.633, 22.45], [5.861, 6.629, 22.448], [3.278, 4.876, 23.555], [10.09, 2.936, 18.197], [6.084, 6.704, 20.359], [6.494, 7.225, 15.609], [5.943, 4.139, 15.681], [7.459, 8.17, 11.405], [7.894, 1.898, 13.737], [2.29, 8.413, 16.28], [8.11, 8.066, 13.901], [5.36, 1.08, 15.012], [0.794, 3.68, 16.274], [7.082, 2.283, 15.601], [2.836, 0.517, 14.706], [8.4, 6.384, 19.257], [3.664, 8.748, 18.928], [0.924, 6.19, 11.607], [4.45, 3.102, 18.317], [3.003, 8.162, 14.336], [3.089, 3.279, 19.971], [3.101, 5.078, 12.013], [4.012, 0.821, 15.624], [8.929, 7.182, 16.232], [7.901, 9.415, 16.065], [7.839, 7.96, 15.375], [1.194, 1.596, 15.746], [4.576, 6.322, 13.358], [6.281, 1.373, 17.99]]}, "structure_after_r2SCAN": {"cell_angstrom": [10.5, 10.5, 29.0], "elements": "Si O O Si O O O O O O O O O O Si O O O O Si O Si O Si O O O Si O O Si O Si Si O O O O O Si O O Si Si Si Si Si O O O O O O Si Si O O O Si Si Si Si O O O O O O Si Si O O O O Hf O O Hf Hf O O Hf O O O O O Hf Hf O O Hf Hf O O Hf O O O O O Hf O O O Hf Hf Hf O O Hf O O O Hf O O O O O O O O Hf O Hf Hf Hf Hf O O O O O O O O Hf Hf Hf Hf O O O Y O Y O O O Y O O O O Y O O Y P O O P Y O O", "tags": "1001111100110100100000001010110110011001000101000001100100111100111110012212212222211111122211212111212122211212122211221122112121112212122211111111111111111111111111", "positions_angstrom": [[5.552, 5.476, 9.662], [6.033, 1.217, 6.059], [3.886, 8.082, 8.375], [1.355, 5.131, 15.942], [1.188, 0.977, 11.669], [9.014, 7.032, 10.779], [10.135, 0.335, 9.656], [6.69, 4.375, 10.124], [4.447, 2.524, 7.786], [1.002, 2.716, 5.022], [2.604, 3.032, 12.258], [7.75, 2.148, 10.947], [8.086, 0.843, 7.745], [1.389, 7.847, 9.459], [3.244, 1.565, 8.315], [6.092, 9.52, 7.591], [9.078, 4.433, 11.38], [9.304, 9.105, 7.794], [6.905, 5.936, 5.788], [1.547, 9.244, 5.626], [5.449, 5.414, 8.038], [9.769, 4.477, 8.255], [0.288, 3.91, 7.155], [2.596, 6.413, 5.749], [6.536, 0.184, 12.121], [10.462, 9.365, 5.347], [7.902, 9.679, 9.956], [6.982, 0.121, 6.761], [5.099, 5.328, 18.036], [4.138, 5.007, 10.301], [2.14, 1.703, 5.637], [0.594, 6.577, 16.024], [3.78, 7.831, 12.832], [4.805, 9.402, 8.562], [7.857, 9.764, 5.693], [8.885, 3.348, 8.989], [2.836, 7.645, 11.525], [8.753, 5.523, 7.565], [1.642, 5.239, 5.151], [2.609, 1.696, 11.392], [5.622, 3.816, 5.886], [9.032, 7.354, 5.73], [8.516, 5.862, 6.001], [7.801, 1.211, 12.24], [4.952, 2.414, 6.235], [-0.048, 10.548, 11.218], [9.152, 8.893, 6.158], [4.192, 6.049, 5.73], [2.104, 0.169, 5.085], [2.278, 7.878, 5.044], [9.487, 4.816, 5.14], [2.779, 1.946, 9.803], [0.451, 9.021, 11.6], [5.515, 5.344, 6.402], [2.284, 7.912, 8.126], [5.182, 9.662, 10.125], [2.138, 6.531, 7.304], [2.01, 1.713, 7.273], [8.819, 10.273, 8.812], [1.278, 7.768, 11.043], [9.882, 5.735, 10.805], [8.056, 3.6, 10.358], [3.814, 0.082, 8.153], [1.738, 9.137, 7.23], [0.087, 5.243, 9.425], [9.218, 0.381, 12.243], [6.001, 6.897, 10.244], [3.852, 0.726, 11.834], [5.073, 10.237, 11.62], [0.465, 4.179, 5.564], [3.65, 2.209, 5.288], [4.952, 8.878, 12.532], [6.703, 10.406, 23.475], [1.455, 3.395, 23.492], [7.018, 8.464, 19.371], [1.455, 10.399, 23.48], [3.898, 6.892, 23.541], [1.438, 8.54, 19.458], [5.327, 3.395, 22.001], [9.142, 3.399, 23.538], [6.702, 3.402, 23.468], [0.082, 10.4, 22.008], [9.144, 6.902, 23.532], [8.591, 1.237, 18.627], [3.621, 10.234, 16.238], [8.719, 1.998, 16.202], [3.476, 7.159, 16.496], [4.433, 5.967, 15.137], [6.581, 5.146, 19.354], [1.455, 6.902, 23.491], [3.898, 3.39, 23.536], [0.084, 3.401, 22.017], [1.314, 5.09, 19.3], [0.137, 6.95, 19.864], [9.467, 5.15, 21.723], [4.59, 10.394, 18.043], [1.491, 8.647, 21.528], [0.66, 10.395, 19.899], [5.929, 10.446, 19.74], [2.935, 2.176, 16.023], [6.739, 8.649, 21.523], [9.59, 7.07, 17.618], [9.466, 8.651, 21.717], [2.613, 6.686, 19.443], [1.494, 5.152, 21.535], [7.997, 8.65, 23.105], [2.747, 1.642, 23.114], [6.851, 1.833, 19.312], [5.681, 8.595, 17.927], [6.741, 5.157, 21.519], [1.514, 1.731, 19.402], [3.898, 10.392, 23.539], [-0.032, 10.255, 15.808], [9.144, 10.4, 23.531], [7.994, 1.65, 23.102], [6.738, 1.65, 21.517], [0.603, 1.832, 17.605], [7.713, 3.672, 18.54], [9.466, 1.653, 21.718], [4.211, 1.643, 21.717], [3.329, 1.253, 18.718], [2.164, 4.827, 17.375], [4.216, 5.146, 21.726], [2.747, 8.642, 23.114], [5.548, 3.369, 19.875], [4.178, 7.152, 18.316], [7.994, 5.15, 23.106], [8.858, 10.504, 16.87], [5.328, 10.396, 22.006], [0.071, 3.293, 19.798], [-0.415, 5.133, 18.073], [0.59, 8.448, 17.697], [1.491, 1.654, 21.529], [4.214, 8.644, 21.723], [2.519, 5.155, 14.792], [6.704, 6.901, 23.485], [8.592, 9.016, 18.285], [0.085, 6.9, 22.014], [5.333, 6.896, 22.011], [2.75, 5.143, 23.119], [9.569, 3.162, 17.766], [5.577, 6.97, 19.953], [6.026, 7.368, 15.331], [5.258, 4.225, 15.571], [7.313, 8.155, 11.293], [7.639, 2.06, 13.58], [1.717, 8.635, 15.73], [7.74, 8.121, 13.66], [4.816, 1.22, 14.623], [0.267, 3.888, 15.821], [6.531, 2.439, 15.288], [2.286, 0.525, 14.361], [7.886, 6.639, 18.878], [3.257, 9.042, 18.758], [0.789, 6.257, 11.602], [3.939, 3.363, 17.774], [2.854, 8.168, 14.058], [2.592, 3.54, 19.515], [2.887, 5.064, 11.881], [3.467, 0.948, 15.23], [8.424, 7.335, 16.006], [7.424, 9.572, 15.734], [7.375, 8.093, 15.113], [0.654, 1.801, 15.26], [4.403, 6.324, 13.12], [5.787, 1.604, 17.548]]}, "run_times": ["melt and quench of 2 cells with the learned potential PET-MAD, 64 runs (166 atoms): 2,109 to 5,119 s each on 4 vCPUs (AMD EPYC, Intel Xeon).", "r²SCAN relaxation, 128 runs (166 atoms): 110 to 1,414 s each on 16 vCPUs (AMD EPYC, Intel Xeon).", "HSE06 single point, 4 runs (166 atoms): 738 to 1,141 s each on 16 vCPUs (Intel Xeon)."]}